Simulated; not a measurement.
{"material": "amorphous Ge₁₈S₅₈Se₂₄", "nominal_atomic_percent": {"Ge": 18.0, "S": 58.0, "Se": 24.0}, "how_its_cells_were_made": "A learned potential (a NEP) cooled 6 melts of about 100 atoms (starting temperature 1200 K) at 0.7 K/ps, under 0.3 GPa, and another, PET-MAD, annealed them. VASP, in r²SCAN+rVV10 without spin, then relaxed each glass's atoms and volume at 0 K. The melts were cooled under a load, which was chosen to bring six trial glasses near their measured densities. So fast a quench leaves more disorder than a real glass has, and the composition may really crystallise or unmix.", "cell": "Number 1 of 6. One cell's values scatter about the glass's.", "atoms_in_the_cell": {"Ge": 18, "S": 58, "Se": 24}, "structure": {"method": "A learned potential's quench, last relaxed in r²SCAN+rVV10 by our DFT code.", "cubic_cell_side_angstrom": 14.055, "positions_angstrom": {"Ge": [[3.98, 3.65, 4.98], [13.96, 13.35, 6.63], [5.58, 11.64, 13.27], [1.61, 0.1, 12.14], [10.51, 3.88, 9.66], [3.35, 6.99, 13.14], [1.94, 5.87, 10.87], [12.63, 6.33, 11.24], [2.08, 10.67, 7.04], [1.43, 4.46, 2.86], [4.44, 9.0, 0.96], [12.94, 5.41, 0.71], [9.42, 12.74, 3.21], [12.09, 1.96, 7.41], [10.33, 0.46, 9.95], [9.75, 1.52, 2.23], [7.44, 10.06, 1.89], [3.53, 11.71, 10.22]], "S": [[8.46, 3.61, 8.72], [1.55, 12.14, 11.13], [9.98, 9.89, 8.72], [2.27, 10.23, 3.77], [6.5, 0.68, 6.77], [12.54, 1.87, 5.24], [3.26, 9.97, 8.79], [6.04, 13.86, 13.2], [2.85, 0.63, 9.06], [0.98, 4.61, 0.69], [2.14, 9.04, 5.45], [1.7, 13.5, 1.24], [1.97, 2.8, 5.45], [5.46, 2.24, 3.98], [7.37, 11.88, 3.15], [5.18, 10.68, 11.28], [10.13, 0.96, 7.78], [2.65, 7.69, 1.12], [8.62, 11.77, 6.33], [12.35, 13.86, 5.15], [5.68, 8.98, 2.78], [10.98, 11.26, 3.89], [3.38, 4.92, 12.28], [10.97, 11.89, 12.13], [3.88, 11.15, 0.57], [4.94, 3.96, 7.01], [6.75, 6.34, 4.49], [7.24, 4.72, 9.89], [12.11, 4.04, 8.09], [8.0, 2.37, 1.15], [0.1, 0.68, 1.12], [10.49, 5.73, 10.88], [7.08, 8.1, 8.66], [2.97, 0.34, 13.91], [0.03, 4.68, 11.01], [6.85, 3.46, 11.56], [1.66, 13.41, 5.26], [11.48, 2.91, 2.36], [13.18, 8.15, 9.99], [8.29, 5.4, 13.84], [1.89, 7.91, 11.72], [4.52, 13.59, 9.55], [6.49, 4.91, 12.92], [6.49, 8.86, 6.74], [5.19, 0.56, 5.08], [2.4, 1.71, 10.75], [12.14, 10.27, 12.46], [3.13, 12.53, 6.38], [10.05, 11.74, 7.8], [12.6, 7.11, 13.36], [10.22, 13.58, 1.29], [1.59, 2.31, 3.45], [12.71, 6.45, 2.7], [5.57, 7.26, 5.93], [7.46, 10.51, 13.76], [10.94, 2.25, 11.12], [13.68, 5.2, 4.02], [13.75, 0.77, 8.33]], "Se": [[14.0, 10.58, 13.65], [8.0, 4.5, 1.77], [9.39, 8.72, 1.96], [10.07, 6.97, 6.9], [9.14, 0.74, 4.37], [8.19, 13.6, 10.37], [9.88, 9.37, 4.16], [12.04, 8.12, 6.51], [2.75, 6.15, 8.68], [3.56, 5.41, 3.42], [0.21, 10.98, 3.3], [10.1, 5.35, 5.12], [11.36, 3.71, 0.26], [6.76, 12.63, 7.28], [13.86, 11.18, 7.53], [7.93, 4.64, 5.38], [12.07, 12.93, 10.42], [13.68, 7.28, 8.01], [13.48, 9.52, 1.64], [7.93, 9.82, 9.64], [5.52, 7.88, 13.24], [8.18, 13.78, 12.77], [13.46, 0.26, 13.05], [3.18, 3.83, 8.29]]}}, "density": {"method": "The volume that VASP's r²SCAN+rVV10 gave after the learned potential's quench.", "known_error": "It was about 4% under the measured density in 32 chalcogenide glasses and films.", "g_per_cm3": 3.03}, "thermal_conductivity": {"method": "Calculated by the harmonic theory of Allen and Feldman, in r²SCAN+rVV10 without spin, by our plane-wave PAW DFT code. That relaxed the cell's atoms again at its volume, to 0.003 eV/Å, and found its force constants by perturbation theory, at 300 eV and Γ. They were interpolated to 4×4×4 wavevectors, with the long-ranged forces of the Born charges. A mode's diffusivity sums its couplings to the others by the heat flux, and we gave that sum's delta function a Gaussian's standard deviation of 0.55 meV, which is four spacings of the lower half of the modes. The modes have Bose–Einstein statistics, and the structure is frozen at every temperature. Anharmonicity, the long free paths of sound waves, any electrons' heat and a film's interfaces are left out.", "known_error": "It usually reads low, and it failed its check on changes. For about 35 chalcogenide glasses and films at room temperature, it gave a median of about 0.75 of the measured value, and 0.6 to 1.15 for eight in ten. Most bulk selenides read about 0.7, as did Ge₂Sb₂Te₅, the best-measured film, while one laboratory's films and two Te-rich glasses mostly read high. It followed the changes among bulk Ge–Ga–Se glasses, but among like tellurides it did worse than assuming none. Other temperatures are unchecked, and many such glasses soften or crystallise below 600 K.", "at_300_k_w_per_m_k": 0.158, "along_x_y_and_z_at_300_k_w_per_m_k": [0.168, 0.137, 0.168], "by_temperature_w_per_m_k": {"100 K": 0.137, "150 K": 0.148, "200 K": 0.153, "250 K": 0.156, "300 K": 0.158, "400 K": 0.159, "500 K": 0.16, "600 K": 0.161}}, "dielectric_response": {"method": "Perturbation theory in r²SCAN+rVV10 by our DFT code, on one shifted k-point, with the ions' part from the harmonic modes at Γ. One soft mode can dominate that part in a cell.", "known_error": "These weren't checked against measurements, and defect levels in a quenched cell's gap can inflate them. In 99 chalcogenide cells the electronic constant was a median 6% above that of a method in VASP, and the static one 9%.", "electronic_dielectric_constant": 5.2, "static_dielectric_constant": 6.35, "mean_born_charges_e": {"Ge": 2.48, "S": -0.7, "Se": -0.16}}, "run_times": ["r²SCAN+rVV10 relaxation, perturbation theory with a field and Allen–Feldman sums in our DFT code (100 atoms): 636 s on 16 vCPUs (AMD EPYC)."]}